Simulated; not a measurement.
{"material": "amorphous Sc₁O₀.₉₁N₀.₃₉ on monolayer WSe₂", "family": "amorphous insulators on monolayer channels", "design": {"channel": "WSe2", "host": "Sc", "guest": null, "share": 0.1, "nitrogen": 0.3}, "what": "one periodic stack of amorphous Sc₁O₀.₉₁N₀.₃₉ and monolayer WSe₂, with two interfaces", "formula": "Sc57W12H8N23O55Se24", "method": "A stack is periodic, with one perfect trigonal prismatic sheet of 12 formula units between the two faces of a film of the insulator. The film was melted and quenched alone by the learned potential PET-MAD, with every mass set to 25 u, and four hydrogens on each face, which extra anions balance (two H₂O in an oxide). Restraints kept it within 21 Å, the anions apart, and each hydrogen on an anion near its face. That potential, with D3's dispersion, laid the sheet on the film and set the stack's height. Then r²SCAN+rVV10 relaxed its atoms for up to about eight steps at Γ, and r²SCAN at one other k-point lined up the sheet and the film's middle by the potentials at their atoms. The insulator's edges are medians over 6 cells of the glass alone, which PET-MAD quenched and r²SCAN relaxed. They are from PBE0 with 1/ε∞ of exact exchange, in one snapshot of PET-MAD's zero-point and 300 K vibrations. The sheet is cut from the 2H crystal, as r²SCAN+rVV10 relaxes that. Its edges are the free sheet's in HSE06, each moved as spin–orbit coupling moves r²SCAN's. The code is our DFT code, but for the crystal, the spin–orbit shifts and the glass's ε∞, which are VASP's.", "check_against_measurements": {"summary": "This method failed its check, against 20 barriers for holes by photoemission on MoS₂ and WS₂ of one or more layers. A change of insulator was 1.31 eV off (root mean square), where 0.5 was allowed and predicting no change gives 1.28. The values were 1.0 eV off, and the worst, one each of TiO₂ and ZnO, 2.5 eV. Three changes of channel on silica were 0.95 eV off, against 0.57. Six conduction edges by internal photoemission were from 0.4 eV too low to 1.4 eV too high. These figures are from before hydrogen was tethered to the anions in the melt. The channel's gap, which the barrier for electrons subtracts, is unchecked, as are the density, the permittivity and the bonds.", "properties": {}}, "caveats": ["The barriers rest on the dipoles of the film's faces, which the potential and the assumed amount of hydrogen set, and the standard errors leave that out. The potential feels no long-range field, and nothing keeps a film unpolarised. So a stack's barriers are for the film's middle, between faces whose own can differ by 2 eV. An insulator that is grown on a sheet may meet it quite differently, and its screening of the sheet's gap isn't included.", "A stack has a gap if r²SCAN gives it over 0.3 eV at its one k-point. The others are averaged in, and the mean is unsound if they are the majority.", "By our own rule, a cell is partly crystallised if its cations' strongest Bragg peak is over half a perfect crystal's. Glassy ones have 0.15 to 0.4 of it, and some lie between.", "The hybrid's gaps of these glasses can miss those of real films by about 2 eV either way. Silica's is 9.9 eV against a measured 8.9 (Afanas'ev and Stesmans, 2000).", "The quick quench leaves defects in some films, such as molecules of water, or silicon with under four anions."], "this_stack": {"electron_barrier_ev": 1.929, "hole_barrier_ev": 0.276, "r2scan_gap_at_one_k_point_ev": 1.409}, "mean_of_all_stacks": {"electron_barrier_ev": 1.882, "hole_barrier_ev": 0.324, "percent_with_a_gap": 100.0}, "partly_crystallised": false, "strongest_bragg_peak_of_the_cations": 0.176, "closest_pair_across_without_hydrogen": {"atoms": "Se–O", "angstrom": 2.85}, "hydrogens_on_no_anion": 0, "quench_ps": 14.4, "structure_from_learned_potential": {"lattice_angstrom": [[11.424, 0.0, 0.0], [-5.712, 9.894, 0.0], [0.0, 0.0, 24.413]], "sites_fractional": [["W", 0.1876, 0.6704, 0.0708], ["Se", 0.8528, 0.3348, 0.0036], ["Se", 0.8527, 0.3365, 0.1385], ["W", 0.3538, 0.0028, 0.0689], ["Se", 0.0224, 0.6691, 0.0015], ["Se", 0.0216, 0.6721, 0.1384], ["W", 0.1889, 0.1706, 0.069], ["Se", 0.8557, 0.8384, 0.0006], ["Se", 0.858, 0.8377, 0.1356], ["W", 0.3548, 0.5027, 0.0702], ["Se", 0.0212, 0.1718, 0.0017], ["Se", 0.0225, 0.1693, 0.1378], ["W", 0.5215, 0.8378, 0.0703], ["Se", 0.1862, 0.5018, 0.0041], ["Se", 0.1881, 0.5031, 0.1388], ["W", 0.52, 0.3362, 0.0688], ["Se", 0.1886, 0.0042, 0.9999], ["Se", 0.1878, 0.0032, 0.1367], ["W", 0.6895, 0.6719, 0.0685], ["Se", 0.3546, 0.3382, 0.0008], ["Se", 0.3544, 0.3359, 0.1371], ["W", 0.8543, 0.0042, 0.0694], ["Se", 0.5208, 0.6707, 0.0022], ["Se", 0.5222, 0.6695, 0.1377], ["W", 0.6858, 0.1681, 0.0704], ["Se", 0.3539, 0.8347, 0.0018], ["Se", 0.3542, 0.8383, 0.1384], ["W", 0.8563, 0.5049, 0.07], ["Se", 0.5215, 0.1696, 0.0011], ["Se", 0.5183, 0.1684, 0.1372], ["W", 0.0231, 0.8369, 0.0684], ["Se", 0.6891, 0.5037, 0.0012], ["Se", 0.688, 0.5048, 0.1357], ["W", 0.0202, 0.336, 0.0711], ["Se", 0.6868, 0.003, 0.0017], ["Se", 0.6881, 0.0029, 0.1387], ["N", 0.117, 0.016, 0.5768], ["Sc", 0.4461, 0.7676, 0.5551], ["O", 0.7067, 0.2694, 0.568], ["N", 0.1255, 0.5587, 0.6753], ["O", 0.8203, 0.412, 0.8093], ["Sc", 0.15, 0.8941, 0.8306], ["O", 0.9192, 0.1772, 0.5278], ["O", 0.2026, 0.2885, 0.5636], ["Sc", 0.7528, 0.1312, 0.7488], ["N", 0.4409, 0.7648, 0.3618], ["Sc", 0.6467, 0.6637, 0.7766], ["O", 0.1661, 0.8135, 0.4349], ["O", 0.2614, 0.2062, 0.6644], ["Sc", 0.2639, 0.9403, 0.5958], ["O", 0.8716, 0.4216, 0.4776], ["Sc", 0.9831, 0.813, 0.4485], ["Sc", 0.5985, 0.8094, 0.3102], ["Sc", 0.8668, 0.6134, 0.8154], ["O", 0.3246, 0.6001, 0.8912], ["O", 0.1074, 0.0135, 0.456], ["O", 0.5805, 0.5836, 0.7014], ["N", 0.155, 0.5336, 0.7958], ["N", 0.5645, 0.6147, 0.3184], ["O", 0.3519, 0.5668, 0.5512], ["Sc", 0.1949, 0.4523, 0.6028], ["N", 0.2664, 0.778, 0.558], ["O", 0.5191, 0.3632, 0.6294], ["N", 0.5743, 0.1026, 0.776], ["O", 0.733, 0.9468, 0.361], ["O", 0.8485, 0.029, 0.611], ["Sc", 0.0658, 0.4709, 0.355], ["Sc", 0.9052, 0.4695, 0.7068], ["Sc", 0.9794, 0.6938, 0.316], ["Sc", 0.4911, 0.8694, 0.7873], ["O", 0.3862, 0.4419, 0.4195], ["Sc", 0.5765, 0.9051, 0.423], ["N", 0.5545, 0.3627, 0.2491], ["N", 0.8977, 0.7718, 0.3727], ["Sc", 0.0722, 0.6319, 0.6092], ["O", 0.4359, 0.98, 0.4269], ["Sc", 0.6376, 0.5852, 0.2475], ["N", 0.5811, 0.7971, 0.4919], ["N", 0.9926, 0.0193, 0.7129], ["Sc", 0.211, 0.0331, 0.2817], ["O", 0.6925, 0.3884, 0.7104], ["O", 0.8783, 0.4986, 0.3586], ["N", 0.8582, 0.5049, 0.6271], ["Sc", 0.9001, 0.9759, 0.7894], ["Sc", 0.5148, 0.3693, 0.4412], ["Sc", 0.6762, 0.6878, 0.5032], ["Sc", 0.9253, 0.9358, 0.318], ["Sc", 0.816, 0.494, 0.5414], ["O", 0.9232, 0.2901, 0.3961], ["Sc", 0.1169, 0.2327, 0.275], ["Sc", 0.7024, 0.5562, 0.6451], ["O", 0.6812, 0.5667, 0.4475], ["Sc", 0.6231, 0.2637, 0.6427], ["O", 0.0955, 0.808, 0.6407], ["Sc", 0.9495, 0.815, 0.5781], ["O", 0.3206, 0.4852, 0.6676], ["O", 0.416, 0.2223, 0.7524], ["O", 0.7155, 0.6028, 0.5658], ["Sc", 0.7134, 0.5934, 0.3655], ["O", 0.2424, 0.1882, 0.2384], ["Sc", 0.7702, 0.3402, 0.4092], ["Sc", 0.3778, 0.5535, 0.3586], ["O", 0.9866, 0.651, 0.7449], ["N", 0.0996, 0.0522, 0.8301], ["Sc", 0.1957, 0.1426, 0.7548], ["Sc", 0.3083, 0.4234, 0.4965], ["Sc", 0.4924, 0.142, 0.3699], ["O", 0.382, 0.0918, 0.5361], ["O", 0.0407, 0.2867, 0.6444], ["Sc", 0.9651, 0.3708, 0.8228], ["Sc", 0.2863, 0.0172, 0.4614], ["O", 0.8724, 0.1515, 0.8279], ["O", 0.8592, 0.8735, 0.512], ["O", 0.6486, 0.5072, 0.812], ["Sc", 0.6142, 0.3168, 0.7841], ["O", 0.57, 0.7971, 0.6333], ["O", 0.3418, 0.9924, 0.3242], ["Sc", 0.3512, 0.2413, 0.5811], ["O", 0.8392, 0.7652, 0.6534], ["N", 0.1116, 0.0971, 0.3339], ["Sc", 0.0708, 0.122, 0.6383], ["Sc", 0.1849, 0.6583, 0.8658], ["O", 0.9174, 0.3578, 0.2826], ["Sc", 0.2955, 0.8212, 0.3668], ["Sc", 0.5812, 0.1273, 0.5136], ["Sc", 0.7779, 0.8982, 0.6727], ["Sc", 0.9935, 0.8265, 0.7116], ["O", 0.695, 0.0703, 0.4693], ["Sc", 0.1332, 0.4011, 0.7186], ["N", 0.4714, 0.6743, 0.7812], ["N", 0.6739, 0.1926, 0.3382], ["Sc", 0.8265, 0.1538, 0.3345], ["O", 0.3536, 0.1843, 0.4117], ["O", 0.7213, 0.155, 0.6649], ["Sc", 0.4059, 0.3779, 0.7017], ["N", 0.3989, 0.8364, 0.7103], ["O", 0.0631, 0.4755, 0.5526], ["O", 0.1412, 0.6681, 0.3278], ["Sc", 0.2095, 0.2421, 0.3909], ["Sc", 0.1963, 0.7035, 0.7408], ["N", 0.2546, 0.3453, 0.7646], ["Sc", 0.3202, 0.5091, 0.8165], ["O", 0.5791, 0.9829, 0.5688], ["Sc", 0.9997, 0.3489, 0.4755], ["O", 0.1328, 0.2703, 0.4609], ["O", 0.7899, 0.5829, 0.2806], ["N", 0.2957, 0.8332, 0.8194], ["Sc", 0.7409, 0.9775, 0.5284], ["N", 0.8574, 0.7806, 0.7841], ["O", 0.6103, 0.3805, 0.3639], ["O", 0.9336, 0.3159, 0.7404], ["O", 0.0244, 0.4639, 0.8962], ["O", 0.1477, 0.5297, 0.437], ["O", 0.0318, 0.8652, 0.2728], ["O", 0.595, 0.2502, 0.4532], ["O", 0.4411, 0.0691, 0.6496], ["N", 0.7043, 0.9321, 0.7452], ["O", 0.9125, 0.0979, 0.2763], ["O", 0.7345, 0.8113, 0.2509], ["O", 0.4403, 0.3665, 0.5164], ["O", 0.031, 0.7128, 0.8632], ["Sc", 0.4494, 0.6737, 0.6947], ["Sc", 0.1356, 0.6637, 0.4924], ["N", 0.1954, 0.3923, 0.3329], ["N", 0.9814, 0.6931, 0.5242], ["Sc", 0.3937, 0.0329, 0.7351], ["O", 0.1854, 0.9411, 0.7478], ["Sc", 0.0571, 0.1044, 0.5143], ["Sc", 0.7294, 0.3729, 0.2965], ["Sc", 0.5507, 0.9642, 0.6532], ["Sc", 0.8682, 0.2252, 0.6023], ["H", 0.9422, 0.3496, 0.2458], ["H", 0.7816, 0.8754, 0.222], ["H", 0.4602, 0.3182, 0.2663], ["H", 0.536, 0.3142, 0.2124], ["H", 0.8221, 0.1173, 0.8615], ["H", 0.392, 0.6322, 0.9197], ["H", 0.1164, 0.1195, 0.8609], ["H", 0.9617, 0.4533, 0.9247]]}, "structure_after_r2scan": {"lattice_angstrom": [[11.424, 0.0, 0.0], [-5.712, 9.894, 0.0], [0.0, 0.0, 24.413]], "sites_fractional": [["W", 0.2065, 0.6364, 0.069], ["Se", 0.8719, 0.3013, 0.0004], ["Se", 0.8719, 0.304, 0.1366], ["W", 0.3725, 0.9712, 0.0683], ["Se", 0.0427, 0.6403, 0.0005], ["Se", 0.0398, 0.6378, 0.1371], ["W", 0.2063, 0.1378, 0.0676], ["Se", 0.8745, 0.8052, 0.9989], ["Se", 0.874, 0.8042, 0.1362], ["W", 0.3713, 0.4686, 0.0678], ["Se", 0.0389, 0.1375, 0.9994], ["Se", 0.0399, 0.1358, 0.1367], ["W", 0.5396, 0.8046, 0.0685], ["Se", 0.2034, 0.4681, 0.0005], ["Se", 0.2058, 0.4689, 0.1375], ["W", 0.5391, 0.3049, 0.0669], ["Se", 0.2065, 0.9708, 0.9993], ["Se", 0.2065, 0.9723, 0.1368], ["W", 0.708, 0.6386, 0.0671], ["Se", 0.372, 0.3041, 0.9983], ["Se", 0.3717, 0.3028, 0.1356], ["W", 0.8725, 0.9705, 0.0679], ["Se", 0.5388, 0.6372, 0.9998], ["Se", 0.5391, 0.6353, 0.1359], ["W", 0.7048, 0.1368, 0.0683], ["Se", 0.3723, 0.8041, 0.0005], ["Se", 0.3731, 0.8047, 0.1371], ["W", 0.8749, 0.4715, 0.0675], ["Se", 0.5389, 0.1367, 0.9993], ["Se", 0.5387, 0.1387, 0.1364], ["W", 0.0404, 0.8051, 0.0682], ["Se", 0.708, 0.4717, 0.9986], ["Se", 0.7084, 0.4718, 0.1347], ["W", 0.0387, 0.3025, 0.0688], ["Se", 0.7054, 0.9705, 0.9996], ["Se", 0.7062, 0.9717, 0.1364], ["N", 0.1166, 0.0262, 0.5773], ["Sc", 0.4434, 0.7743, 0.5562], ["O", 0.7021, 0.2756, 0.5681], ["N", 0.1156, 0.5654, 0.676], ["O", 0.8132, 0.4177, 0.8135], ["Sc", 0.133, 0.8943, 0.8281], ["O", 0.915, 0.1867, 0.5288], ["O", 0.1973, 0.2955, 0.5651], ["Sc", 0.7468, 0.138, 0.7499], ["N", 0.4373, 0.7723, 0.3616], ["Sc", 0.6442, 0.6774, 0.778], ["O", 0.1628, 0.8231, 0.4356], ["O", 0.2549, 0.2166, 0.6661], ["Sc", 0.2597, 0.946, 0.5964], ["O", 0.8681, 0.4307, 0.4781], ["Sc", 0.9823, 0.8252, 0.4496], ["Sc", 0.5963, 0.8173, 0.3117], ["Sc", 0.8594, 0.6196, 0.817], ["O", 0.3159, 0.6072, 0.895], ["O", 0.1072, 0.0268, 0.4556], ["O", 0.577, 0.5957, 0.7031], ["N", 0.1492, 0.5404, 0.7959], ["N", 0.5639, 0.6222, 0.3202], ["O", 0.3494, 0.5735, 0.5527], ["Sc", 0.1916, 0.4597, 0.6037], ["N", 0.2624, 0.784, 0.5589], ["O", 0.5136, 0.3718, 0.6308], ["N", 0.5692, 0.1113, 0.7774], ["O", 0.7324, 0.9568, 0.361], ["O", 0.8435, 0.0365, 0.6111], ["Sc", 0.0622, 0.4804, 0.356], ["Sc", 0.9002, 0.4788, 0.7072], ["Sc", 0.9754, 0.7031, 0.3168], ["Sc", 0.4844, 0.8784, 0.7884], ["O", 0.3803, 0.4469, 0.4205], ["Sc", 0.575, 0.9163, 0.4231], ["N", 0.5529, 0.3723, 0.2468], ["N", 0.8935, 0.7811, 0.374], ["Sc", 0.0643, 0.6359, 0.6084], ["O", 0.4324, 0.9873, 0.4261], ["Sc", 0.6362, 0.5963, 0.2491], ["N", 0.5786, 0.8053, 0.4917], ["N", 0.9871, 0.0267, 0.7132], ["Sc", 0.2046, 0.0396, 0.2819], ["O", 0.6887, 0.3971, 0.7124], ["O", 0.8702, 0.5083, 0.36], ["N", 0.8467, 0.5069, 0.6269], ["Sc", 0.8966, 0.9858, 0.79], ["Sc", 0.5084, 0.3739, 0.4415], ["Sc", 0.6783, 0.6996, 0.5019], ["Sc", 0.9203, 0.9444, 0.3191], ["Sc", 0.806, 0.502, 0.5404], ["O", 0.9183, 0.2988, 0.3967], ["Sc", 0.1126, 0.24, 0.2758], ["Sc", 0.6959, 0.5659, 0.6454], ["O", 0.6777, 0.5684, 0.4491], ["Sc", 0.6226, 0.2762, 0.6435], ["O", 0.0873, 0.8129, 0.6397], ["Sc", 0.9464, 0.8235, 0.5792], ["O", 0.3147, 0.4962, 0.6699], ["O", 0.412, 0.2325, 0.7529], ["O", 0.712, 0.6155, 0.5661], ["Sc", 0.7128, 0.5977, 0.3675], ["O", 0.2326, 0.1916, 0.2359], ["Sc", 0.766, 0.3476, 0.4105], ["Sc", 0.3738, 0.5604, 0.3601], ["O", 0.9817, 0.66, 0.7468], ["N", 0.0969, 0.0595, 0.8308], ["Sc", 0.1933, 0.1525, 0.755], ["Sc", 0.3048, 0.4291, 0.4985], ["Sc", 0.4877, 0.1486, 0.3692], ["O", 0.3764, 0.0959, 0.5362], ["O", 0.0347, 0.295, 0.6452], ["Sc", 0.9585, 0.3762, 0.8237], ["Sc", 0.2837, 0.0263, 0.4612], ["O", 0.8666, 0.1582, 0.8288], ["O", 0.8604, 0.8854, 0.5115], ["O", 0.6435, 0.5183, 0.8125], ["Sc", 0.6091, 0.3251, 0.7857], ["O", 0.5643, 0.8056, 0.6343], ["O", 0.3359, 0.9993, 0.3235], ["Sc", 0.3435, 0.2436, 0.5827], ["O", 0.834, 0.7736, 0.6542], ["N", 0.1069, 0.1055, 0.3341], ["Sc", 0.0648, 0.1307, 0.6389], ["Sc", 0.1768, 0.6651, 0.8651], ["O", 0.913, 0.3678, 0.2836], ["Sc", 0.2915, 0.8297, 0.3671], ["Sc", 0.5752, 0.1335, 0.5146], ["Sc", 0.7723, 0.9061, 0.6732], ["Sc", 0.9891, 0.8344, 0.7115], ["O", 0.6919, 0.08, 0.4695], ["Sc", 0.127, 0.4084, 0.7196], ["N", 0.4663, 0.6832, 0.7849], ["N", 0.6694, 0.1979, 0.3369], ["Sc", 0.8241, 0.1637, 0.3344], ["O", 0.3497, 0.1914, 0.4102], ["O", 0.7157, 0.1615, 0.6661], ["Sc", 0.4024, 0.388, 0.7025], ["N", 0.3952, 0.8459, 0.7113], ["O", 0.0618, 0.4844, 0.5525], ["O", 0.136, 0.6766, 0.3283], ["Sc", 0.2049, 0.2478, 0.393], ["Sc", 0.1896, 0.7111, 0.7403], ["N", 0.2507, 0.3544, 0.7658], ["Sc", 0.3142, 0.5165, 0.8183], ["O", 0.5751, 0.9899, 0.5688], ["Sc", 0.9961, 0.3577, 0.4765], ["O", 0.1284, 0.279, 0.4622], ["O", 0.7879, 0.5917, 0.2805], ["N", 0.2865, 0.8402, 0.8203], ["Sc", 0.7386, 0.9877, 0.5287], ["N", 0.86, 0.7924, 0.7867], ["O", 0.6052, 0.3842, 0.3635], ["O", 0.9261, 0.3244, 0.7416], ["O", 0.0197, 0.4687, 0.8991], ["O", 0.1434, 0.5385, 0.4362], ["O", 0.0257, 0.8737, 0.2731], ["O", 0.5894, 0.2552, 0.4531], ["O", 0.4364, 0.079, 0.6497], ["N", 0.6994, 0.9368, 0.7474], ["O", 0.9089, 0.1064, 0.2743], ["O", 0.7233, 0.8161, 0.2481], ["O", 0.4323, 0.3656, 0.5169], ["O", 0.0226, 0.7148, 0.8661], ["Sc", 0.447, 0.6842, 0.6964], ["Sc", 0.1312, 0.6709, 0.4928], ["N", 0.1913, 0.4004, 0.3332], ["N", 0.9761, 0.6997, 0.5248], ["Sc", 0.3885, 0.0427, 0.7352], ["O", 0.1812, 0.9485, 0.7462], ["Sc", 0.0523, 0.1117, 0.5151], ["Sc", 0.7253, 0.3812, 0.2973], ["Sc", 0.5449, 0.974, 0.6529], ["Sc", 0.8624, 0.2332, 0.6029], ["H", 0.9381, 0.3547, 0.2475], ["H", 0.774, 0.892, 0.224], ["H", 0.4606, 0.3286, 0.2656], ["H", 0.5325, 0.3178, 0.2117], ["H", 0.8123, 0.1227, 0.8614], ["H", 0.4068, 0.6738, 0.9047], ["H", 0.1175, 0.131, 0.8601], ["H", 0.9476, 0.4774, 0.9153]]}, "definitions": "The barrier for holes is the channel's valence edge less the insulator's, and that for electrons is the insulator's conduction edge less the channel's. By our own rule, the glass's valence edge passes over one filled level for every 20 anions, which in oxides usually puts it 0.2 to 0.7 eV under the highest, and with nitrogen can put it further. Its conduction edge passes over up to as many empty levels that are spread over fewer than ten atoms.", "run_times": ["r²SCAN and HSE06 on the channel in our DFT code, 2 runs (3 to 12 atoms): 24 to 45 s each on 16 vCPUs (AMD EPYC, Intel Xeon).", "melt, quench and vibrations of the glass with PET-MAD, 6 runs (106 atoms): 2,208 to 2,354 s each on 4 vCPUs (AMD EPYC).", "r²SCAN relaxation of the glass in our DFT code, 6 runs (106 atoms): 88 to 335 s each on 16 vCPUs (AMD EPYC, Intel Xeon).", "levels of the glass in our DFT code, once with HSE06 and twice with dielectric-dependent PBE0, 6 runs (106 atoms): 229 to 548 s each on 16 vCPUs (AMD EPYC, Intel Xeon).", "melt and quench of the film with PET-MAD, 16 runs (143 atoms): 2,053 to 2,684 s each on 4 vCPUs (AMD EPYC).", "relaxation of the sheet on the film with PET-MAD and D3, 16 runs (179 atoms): 189 to 720 s each on 4 vCPUs (AMD EPYC).", "r²SCAN+rVV10 relaxation of the stack in our DFT code, 16 runs (179 atoms): 80 to 306 s each on 16 vCPUs (AMD EPYC, Intel Xeon)."]}